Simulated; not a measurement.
{"formula": "MnPt3", "space_group": "P6_3/mmc", "property": "relaxed structure and formation energy", "method": {"name": "r²SCAN", "program": "our DFT code", "known_error": "On magnetic metals in our tests, it missed measured formation enthalpies by 0.08 eV per atom and volumes by 2% on average. Its competing phases and elements may have used any of our builds. Put on one zero, their energies agreed within 0.13 meV per atom in nine of ten, but about one magnetic run in fifty ended in another state."}, "notes": ["A learned potential took the relaxation's first steps, and DFT finished it. No distortion of lower symmetry was looked for, except any that an order of spins or orbitals brings, so the crystal may be unstable against one.", "The values with spin–orbit coupling rest on a further run, with no atom moved and the spins started along c. All the others leave it out. In our tests on six compounds, our DFT code and VASP differed by 0.01 eV per atom on average in the coupling's effect on the formation energy.", "The hull is built from a list of measured and predicted phases of these elements, in the same method. Most of those were relaxed by a learned potential and then loosely by DFT, which in a few left the potential's cell as it was.", "In our tests the cohesive energies of 22 transition metals missed by 0.4 eV per atom on average, and a compound carries its elements' errors in proportion.", "The states at the Fermi level are averaged over about 0.1 eV.", "A label such as Mn1 counts that element's sites, in the structure's order.", "The formation energy is relative to antiferromagnetic δ-Mn (lower in r²SCAN than its usual form) and fcc Pt.", "r²SCAN can give a metal moments that are too large, or that the real one lacks, and can choose the wrong order."], "structure": {"cell": {"a": 5.512, "c": 9.097}, "sites": [["Mn", "2a", 0, 0, 0], ["Mn", "2c", "1/3", "2/3", 0.25], ["Pt", "6g", 0.5, 0, 0], ["Pt", "6h", 0.8322, 0.6644, 0.25]], "relaxed_in": "r²SCAN", "before_relaxation": {"source": "a calculated one from the Alexandria database", "space_group": "P6_3/mmc", "cell": {"a": 5.547, "c": 9.12}, "sites": [["Mn", "2a", 0, 0, 0], ["Mn", "2c", "1/3", "2/3", 0.25], ["Pt", "6g", 0.5, 0, 0], ["Pt", "6h", 0.8328, 0.6656, 0.25]]}}, "values": {"formation_energy_eV_per_atom": -0.476, "energy_above_hull_meV_per_atom": 39, "cohesive_energy_eV_per_atom": 5.54, "band_gap_eV": 0.0, "states_at_fermi_level_per_eV_per_atom": 0.7, "unenhanced_sommerfeld_coefficient_mJ_per_K2_per_mol_of_atoms": 1.64, "density_g_per_cm3": 17.76, "volume_Å3_per_atom": 14.96, "magnetic_order": "ferromagnetic", "kind_of_order_is_decided_in_this_method": true, "net_moment_μB_per_formula_unit": 4.36, "formation_energy_with_spin_orbit_eV_per_atom": -0.455, "band_gap_with_spin_orbit_eV": 0.0, "states_at_fermi_level_with_spin_orbit_per_eV_per_atom": 0.71, "dimensions_of_bonding": 3, "is_polar": false, "nearest_neighbours_Å": {"Pt–Pt": 2.74, "Mn–Pt": 2.76}, "neighbours": {"Mn1": "12 Pt (6 at 2.76 and 6 at 2.78 Å) [cuboctahedron]", "Mn2": "12 Pt (6 at 2.76 and 6 at 2.78 Å) [anticuboctahedron]", "Pt1": "8 Pt (4 at 2.76 and 4 at 2.77 Å) and 4 Mn (2 at 2.76 and 2 at 2.78 Å) [cuboctahedron]", "Pt2": "8 Pt (2 at 2.74 and 6 at 2.77 Å) and 4 Mn (2 at 2.76 and 2 at 2.78 Å) [anticuboctahedron]"}, "shortest_distances_of_other_pairs_Å": {"Mn–Mn": 3.91}, "lowest_mixture_of_other_formulas": [{"formula": "Mn3Pt7", "space_group": "C2/m", "share_of_atoms": 0.625, "formation_energy_eV_per_atom": -0.544, "structure_is_from": "Alexandria"}, {"formula": "MnPt5", "space_group": "Cmmm", "share_of_atoms": 0.375, "formation_energy_eV_per_atom": -0.357, "structure_is_from": "Alexandria"}], "energy_above_that_mixture_meV_per_atom": -2}, "measured": ["Measured on MnPt3 (Pm-3m): net moment 1.01 μB/atom (give or take 0.08, on a bulk sample).", "Measured on MnPt3 (Cu3Au type, Pm-3m): saturation moment per atom 1.01 μB (0 K, ordered state).", "Measured on MnPt3 (Pm-3m): volume 14.80 Å³/atom (diffraction).", "Measured on MnPt3 (Pm-3m): volume 14.83 Å³/atom (diffraction)."], "notes_on_the_results": {"notes": ["The crystal lies 39 meV per atom above another structure of this formula, a measured one (COD 1523341) in space group Pm-3m. That structure has a formation energy of −0.515 eV per atom and 14.9 Å³ per atom, and is listed with 4 atoms in its primitive cell. On its own mesh of k-points, that structure's gap is zero in r²SCAN."]}, "run_times": {"relaxation_and_ground_state": ["The learned potential PET-OMat, first guess at the structure, which DFT may not use (16 atoms): 11 s on 4 vCPUs (AMD EPYC).", "Our DFT code, r²SCAN single point, 5 runs (16 atoms, spin-polarised): from 11 s (48 k-points) to 28 s (245 k-points, light settings) on 4 vCPUs (AMD EPYC), summing to 1.7 min.", "Our DFT code, r²SCAN single point, 9 runs (spin-polarised): from 13 s (16 atoms, 486 k-points) to 3.5 min (64 atoms, 60 k-points, light settings) on 16 vCPUs, summing to 7.9 min.", "Our DFT code, r²SCAN relaxation, 4 runs (spin-polarised): from 15 s (16 atoms, 196 k-points, 5 steps) to 73 s (32 atoms, 90 k-points, 5 steps) on 16 vCPUs, summing to 2.5 min.", "Our DFT code, r²SCAN single point with band energies (16 atoms, 486 k-points, bands at 95 k-points, spin-polarised): 59 s on 16 vCPUs (Intel Xeon).", "Our DFT code, r²SCAN single point with density of states (16 atoms, 108 k-points, 864-point k-mesh for the density of states, spin-polarised): 13 s on 16 vCPUs (AMD EPYC).", "Our DFT code, r²SCAN+SOC single point with density of states (16 atoms, 108 k-points, 864-point k-mesh for the density of states): 82 s on 16 vCPUs (Intel Xeon).", "Together these used 3.6 vCPU-hours."]}}